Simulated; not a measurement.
{"formula": "YMg14Fe", "space_group": "Amm2", "property": "magnetic ground state among collinear orders", "method": {"name": "r²SCAN", "program": "dft", "known_error": "On metals of V to Ni other than oxides and halides in our tests, it told rightly whether a magnet has a net moment or is an antiferromagnet in 82 of 96, made strong magnets' net moments 14% too large on average, and gave moments to 13 of 22 that have no magnetic order. Its competing phases and elements may have used any of our builds. Put on one zero, their energies agreed within 0.13 meV per atom in nine of ten, but about one magnetic run in fifty ended in another state."}, "notes": ["The moments are spins alone, and a site's is that within a sphere whose radius is about 0.4 of its atom's shortest bond.", "A label such as Mg5 counts that element's sites, in the structure's order.", "Moments that are too large can reverse the polarisation's sign, as they do in iron.", "r²SCAN puts the magnetic metals Cr, Fe and Co too low in energy beside many of their compounds, so one that has been made can seem unstable, most of all where that element is among its competing phases.", "In our tests r²SCAN made most magnetic metals' net moments too large, a few by over half. A weak moment can be several times too large, and even a large one may not be real."], "caution": "Some of these results are doubtful; see the notes after them.", "structure": {"cell": {"a": 10.236, "b": 6.235, "c": 11.308}, "sites": [["Y", "2a", 0, 0, 0], ["Mg", "2b", 0.5, 0, 0.0122], ["Mg", "2b", 0.5, 0, 0.5092], ["Mg", "4c", 0.2277, 0, 0.3577], ["Mg", "4c", 0.2593, 0, 0.8463], ["Mg", "4d", 0, 0.24, 0.7477], ["Mg", "4e", 0.5, 0.2453, 0.2609], ["Mg", "8f", 0.2494, 0.2466, 0.5978], ["Fe", "2a", 0, 0, 0.5192]], "relaxed_in": "r²SCAN", "starting_structure": "a calculated one from the Alexandria database"}, "values": {"magnetic_order": "ferromagnetic", "kind_of_order_is_decided_in_this_method": false, "net_moment_μB_per_formula_unit": 2.43, "magnetisation_T": 0.079, "site_moments_μB": {"Y": -0.14, "Mg5": -0.03, "Fe": 3.04}, "spin_polarisation_at_fermi_level_percent": -6, "list_of_orders": [{"order": "spins opposed in none of the Fe–Fe pairs at 6.24 Å, none at 6.46 Å and all at 10.24 Å", "energy_meV_per_magnetic_atom": -3.0}, {"order": "parallel spins", "energy_meV_per_magnetic_atom": 0}, {"order": "spins opposed in none of the Fe–Fe pairs at 6.24 Å, all at 6.46 Å and none at 10.24 Å", "energy_meV_per_magnetic_atom": 12.4}, {"order": "spins opposed in none of the Fe–Fe pairs at 6.24 Å, all at 6.46 Å and all at 10.24 Å", "energy_meV_per_magnetic_atom": 13.5}, {"order": "spins opposed in all of the Fe–Fe pairs at 6.24 Å, half at 6.46 Å and all at 10.24 Å", "energy_meV_per_magnetic_atom": 23}]}, "ground_state": {"method": "r²SCAN", "program": "dft", "energy_above_hull_meV_per_atom": 95}, "notes_on_the_results": {"notes": ["By their coarse meshes of k-points, the list's energies can be several meV off.", "The polarisation is averaged over about 0.1 eV, and is negative since it favours the minority spin.", "Learned potentials relaxed some other structures of this formula and put them higher, and DFT didn't calculate them, so one may still be lower.", "The magnetic order is undecided, since the lowest states are too close to rank with confidence. One of them has opposed spins and no net moment, and the values are for another.", "This is the lowest state found from eight collinear starts. The list's distances and energies, per Fe, are from rougher runs with fewer k-points, on the structure relaxed from parallel spins. With the full k-points, and relaxed only where that promised a gain, the best other state lies 1.7 meV per Fe higher. The list leaves out further states, from +21 up."]}}